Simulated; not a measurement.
{"formula": "Sm2MnGa6", "space_group": "Fm-3m", "property": "magnetic ground state among collinear orders", "method": {"name": "r²SCAN", "program": "our DFT code", "known_error": "On metals of V to Ni other than oxides and halides in our tests, it told rightly whether a magnet has a net moment or is an antiferromagnet in 82 of 96, made strong magnets' net moments 14% too large on average, and gave moments to 13 of 22 that have no magnetic order. Its competing phases and elements may have used one too. Put on one zero, their energies agreed within 0.13 meV per atom in nine of ten, but about one magnetic run in fifty ended in another state."}, "notes": ["The moments are spins alone, and a site's is that within a sphere whose radius is about 0.4 of its atom's shortest bond.", "The polarisation is averaged over about 0.1 eV.", "Moments that are too large can reverse the polarisation's sign, as they do in iron.", "Sm is calculated as trivalent, with its 4f electrons held in the core, so their moment and levels are left out. Its PAW file is pslibrary's, regenerated with an added f projector that was set by agreement with VASP.", "In our tests r²SCAN made most magnetic metals' net moments too large, a few by over half. A weak moment can be several times too large, and even a large one may not be real."], "caution": "Some of these results are doubtful; see the notes after them.", "values": {"magnetic_order_without_4f_moments": "ferromagnetic", "kind_of_order_is_decided_in_this_method": true, "net_moment_without_4f_moments_μB_per_formula_unit": 2.66, "magnetisation_without_4f_moments_T": 0.18, "site_moments_without_4f_moments_μB": {"Mn": 3.08, "Ga": -0.04}, "spin_polarisation_at_fermi_level_percent_without_4f_moments": 3, "list_of_orders": [{"order": "parallel spins", "energy_meV_per_magnetic_atom": 0}, {"order": "spins opposed in 1/4 of the Mn–Mn pairs at 6.23 Å", "energy_meV_per_magnetic_atom": 19.4}, {"order": "spins opposed in half of the Mn–Mn pairs at 6.23 Å", "energy_meV_per_magnetic_atom": 63}, {"order": "spins opposed in 2/3 of the Mn–Mn pairs at 6.23 Å", "energy_meV_per_magnetic_atom": 121}]}, "structure": {"cell": {"a": 8.806}, "sites": [["Sm", "8c", 0.25, 0.25, 0.25], ["Mn", "4a", 0, 0, 0], ["Ga", "24e", 0.2842, 0, 0]], "relaxed_in": "r²SCAN", "starting_structure": "a calculated one from the Materials Project"}, "ground_state": {"method": "r²SCAN", "program": "our DFT code", "energy_above_hull_meV_per_atom": 0}, "notes_on_the_results": {"notes": ["By their coarse meshes of k-points, the list's energies can be several meV off.", "This is the lowest state found from four collinear starts. The list's distances and energies, per Mn, are from rougher runs with fewer k-points, on the structure relaxed from parallel spins. With the two compared states relaxed and with the full k-points, the best other state lies 18.2 meV per Mn higher. The best other state turns over less often than the simplest orders do, as with two layers up and two down. Against parallel spins, one of the simplest lies at +62 meV per Mn with the full k-points, and any that had only a rougher run may lie lower."]}}